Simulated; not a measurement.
{"material": "amorphous Ge₂₁As₁₈Te₄₇Se₁₄", "family": "selector and phase-change alloys", "design": {"base": "Te", "second": "Se", "second_percent": 14, "third": "Ge", "third_percent": 21, "fourth": "As", "fourth_percent": 18}, "nominal_atomic_percent": {"As": 18.0, "Ge": 21.0, "Se": 14.0, "Te": 47.0}, "method": "One cell of this glass, which learned potentials quenched from the melt and DFT then relaxed. One cell's values scatter about the glass's. The melts were cooled under a load, which was chosen to bring six trial glasses near their measured densities. So fast a quench leaves more disorder than a real glass has, and the composition may really crystallise or unmix. VASP then calculated the cells in r²SCAN+rVV10 at one k-point, without spin. A learned potential proposes how the ions follow a strain or a field, and directions in which it slides are pinned. That can leave one cell's modulus a fifth too high. The moduli are Voigt's averages, an upper bound. Neighbours are counted within 0.4 Å of the sum of their covalent radii but not across four-membered rings, and their means are over the atoms. The mean bond length averages each kind of bond's median. The formation energy is from the elements' crystals and molecules, with no correction. The electrons' responses are plain r²SCAN's. The spectrum is of independent electrons on a finer mesh, with the empty bands raised by HSE06's shift. Tauc's line is fitted where α is 100,000 to 400,000 per cm. The index is at 1550 nm, from that spectrum alone. The index leaves out the defects' absorption, below the Tauc gap or under 0.25 eV in r²SCAN. A nearly gapless cell's index can be a fifth from the others'.", "check_against_measurements": {"summary": "Against measurements on chalcogenide films and glasses, this method's mean error, and its root-mean-square error in a change, were: density 3% low and 4% (32 cases, and 1 with no value); Young's modulus 14% low and 20% (32 cases); index 7% high and 11% (18 cases); dielectric constant κ 4% high and 24% (8 cases, and 2 with no value); Tauc gap 22% low and 29% (27 cases). Over amorphous materials of all sorts, they were 1% high and 2% for 50 bond lengths, and 1% high and 13% for 53 coordination numbers. Between like materials the Tauc gap did no better than predicting no change. There were too few cases to judge dielectric constant κ. No formation energy or thermal conductivity was compared.", "properties": {"density": {"bar": "met", "least_change_taken_as_resolved": "10%"}, "Young's modulus": {"bar": "missed, with an error in a change of 20%, against a bar of 13% and 44% for predicting no change", "least_change_taken_as_resolved": "22%"}, "refractive index": {"bar": "missed, with an error in a change of 11%, against a bar of 3.5% and 22% for predicting no change", "least_change_taken_as_resolved": "13%"}, "mean bond length": {"bar": "missed, with an error in a change of 2.7% among films, against a bar of 2% and 22% for predicting no change", "least_change_taken_as_resolved": "4%"}, "mean coordination number": {"bar": "missed, with an error in a change of 13% (15% among films), against a bar of 10% and 69% for predicting no change", "least_change_taken_as_resolved": "17%"}}, "failed": {"Tauc gap, between like materials": "an error in a change of 29%, against a bar of 9% and 24% for predicting no change"}}, "atoms_in_the_cell": {"As": 18, "Ge": 21, "Se": 14, "Te": 47}, "density_g_per_cm3": 5.037, "youngs_modulus_gpa": 19.054, "mean_coordination": 2.6, "mean_bond_length_angstrom": 2.581, "formation_energy_ev_per_atom": 0.024, "static_dielectric_constant": 16.901, "refractive_index": 3.721, "tauc_gap_ev": 0.784, "bulk_modulus_gpa": 14.919, "shear_modulus_gpa": 7.402, "electronic_dielectric_constant": 11.508, "hse06_gap_between_levels_at_gamma_ev": 0.637, "failures": [], "structure_from_the_learned_potential": {"cubic_cell_side_angstrom": 14.812, "positions_angstrom": {"As": [[7.1, 7.043, 7.103], [9.41, 12.391, 4.724], [5.135, 12.78, 13.12], [4.914, 14.108, 2.402], [11.487, 2.164, 9.73], [0.219, 3.985, 2.884], [10.756, 11.684, 12.036], [11.218, 4.618, 9.351], [13.87, 8.088, 3.298], [5.503, 1.071, 11.588], [11.375, 5.395, 3.772], [5.379, 3.895, 8.91], [6.409, 12.191, 2.482], [1.426, 7.27, 11.085], [12.876, 9.608, 6.294], [1.913, 4.883, 13.88], [2.219, 11.931, 12.606], [13.025, 3.576, 4.279]], "Ge": [[5.437, 10.515, 14.115], [7.083, 9.305, 9.703], [11.862, 11.718, 7.05], [11.339, 10.983, 14.315], [13.614, 2.029, 10.981], [12.109, 14.147, 0.07], [9.967, 5.277, 13.605], [0.184, 10.741, 5.519], [1.961, 3.659, 4.639], [12.094, 8.137, 1.559], [3.893, 13.659, 0.24], [4.815, 3.096, 0.124], [8.29, 3.718, 1.086], [1.771, 1.109, 2.574], [14.685, 2.799, 7.638], [14.335, 10.754, 9.586], [7.744, 3.121, 9.287], [3.484, 8.705, 11.306], [3.499, 5.225, 5.791], [1.764, 11.215, 8.631], [8.309, 11.639, 12.439]], "Se": [[13.241, 12.105, 0.318], [12.801, 12.514, 9.096], [3.603, 10.844, 10.105], [1.733, 12.647, 0.106], [5.188, 10.277, 1.654], [6.441, 2.315, 1.672], [7.849, 5.777, 0.077], [0.764, 2.686, 9.828], [3.62, 2.427, 3.512], [7.558, 9.61, 13.424], [3.545, 9.142, 13.677], [1.514, 1.88, 6.198], [6.221, 9.257, 7.49], [11.949, 8.734, 14.069]], "Te": [[11.846, 5.573, 1.186], [0.295, 13.352, 5.704], [10.266, 9.332, 2.999], [4.254, 1.575, 9.332], [13.344, 3.695, 12.964], [14.1, 14.409, 11.859], [9.035, 2.804, 7.152], [1.63, 13.793, 8.218], [8.059, 14.733, 4.482], [7.889, 0.839, 10.555], [5.598, 3.76, 6.311], [10.906, 14.271, 12.507], [11.694, 2.261, 2.173], [12.889, 5.727, 11.091], [0.421, 10.279, 2.979], [0.696, 7.208, 13.62], [13.78, 1.236, 0.503], [7.508, 13.653, 13.933], [7.03, 11.882, 10.194], [3.034, 5.199, 11.499], [6.96, 7.093, 4.476], [14.515, 5.319, 6.864], [2.065, 14.273, 11.297], [9.676, 8.762, 9.624], [2.183, 5.923, 7.94], [4.236, 7.318, 4.358], [2.867, 1.302, 14.68], [6.205, 11.149, 4.897], [13.54, 8.514, 8.551], [3.889, 5.421, 0.749], [9.418, 11.401, 1.285], [2.649, 13.469, 3.522], [5.684, 7.372, 10.84], [9.788, 2.616, 14.133], [9.273, 3.74, 3.603], [7.01, 0.082, 6.982], [8.971, 4.972, 10.711], [4.964, 12.942, 6.541], [9.719, 7.448, 7.19], [10.323, 14.275, 1.956], [9.288, 11.602, 7.176], [12.464, 1.5, 7.429], [2.353, 9.838, 6.559], [5.893, 3.471, 12.593], [11.945, 13.214, 4.934], [14.688, 10.566, 12.144], [0.951, 6.522, 2.427]]}}, "structure_relaxed_by_dft": {"cubic_cell_side_angstrom": 14.871, "positions_angstrom": {"As": [[7.145, 6.972, 7.198], [9.491, 12.476, 4.686], [5.193, 12.781, 13.215], [4.958, 14.113, 2.471], [11.508, 2.102, 9.699], [0.345, 3.988, 2.723], [10.814, 11.856, 12.027], [11.179, 4.539, 9.225], [13.81, 8.201, 3.279], [5.464, 1.088, 11.713], [11.631, 5.405, 3.753], [5.34, 3.942, 8.97], [6.485, 12.206, 2.627], [1.51, 7.372, 11.173], [12.915, 9.622, 6.316], [1.905, 4.904, 13.944], [2.208, 11.974, 12.677], [13.219, 3.522, 4.135]], "Ge": [[5.55, 10.542, 14.202], [7.068, 9.324, 9.751], [11.913, 11.747, 7.077], [11.343, 11.093, 14.32], [13.654, 2.07, 10.944], [12.179, 14.227, 0.11], [9.97, 5.32, 13.636], [0.174, 10.739, 5.551], [2.013, 3.604, 4.576], [12.059, 8.255, 1.506], [3.95, 13.625, 0.313], [4.844, 3.05, 0.28], [8.333, 3.813, 1.147], [1.779, 0.978, 2.641], [14.702, 2.844, 7.595], [14.428, 10.783, 9.636], [7.708, 3.145, 9.31], [3.556, 8.803, 11.378], [3.472, 5.199, 5.799], [1.783, 11.234, 8.686], [8.359, 11.742, 12.409]], "Se": [[13.259, 12.15, 0.337], [12.87, 12.525, 9.121], [3.661, 10.938, 10.152], [1.761, 12.629, 0.148], [5.313, 10.301, 1.681], [6.509, 2.48, 1.91], [7.837, 5.825, 0.043], [0.723, 2.795, 9.789], [3.666, 2.241, 3.572], [7.708, 9.7, 13.473], [3.631, 9.214, 13.757], [1.454, 1.872, 6.164], [6.153, 9.164, 7.551], [11.904, 8.814, 14.061]], "Te": [[11.885, 5.676, 1.111], [0.246, 13.346, 5.744], [10.329, 9.614, 2.977], [4.197, 1.654, 9.504], [13.267, 3.784, 12.877], [14.133, 14.512, 11.87], [9.114, 2.806, 7.254], [1.595, 13.811, 8.228], [8.028, 14.778, 4.51], [7.832, 0.874, 10.629], [5.527, 3.685, 6.386], [10.925, 14.401, 12.638], [11.805, 2.335, 2.035], [12.946, 5.705, 10.907], [0.41, 10.338, 2.964], [0.758, 7.268, 13.708], [13.868, 1.255, 0.396], [7.535, 13.726, 13.967], [7.016, 11.925, 10.202], [3.098, 5.278, 11.612], [6.989, 7.017, 4.56], [14.511, 5.332, 6.764], [2.032, 14.334, 11.387], [9.678, 8.849, 9.642], [2.089, 5.895, 7.896], [4.274, 7.296, 4.416], [2.941, 1.221, 14.812], [6.242, 11.091, 5.014], [13.613, 8.546, 8.574], [3.778, 5.333, 0.911], [9.38, 11.593, 1.199], [2.675, 13.419, 3.571], [5.75, 7.404, 11.0], [9.771, 2.667, 14.201], [9.454, 3.846, 3.618], [7.082, 14.853, 7.055], [8.988, 5.025, 10.674], [5.001, 12.957, 6.584], [9.759, 7.466, 7.25], [10.412, 14.449, 2.0], [9.331, 11.574, 7.106], [12.542, 1.449, 7.42], [2.389, 9.896, 6.574], [5.937, 3.445, 12.803], [12.031, 13.26, 4.958], [14.766, 10.627, 12.236], [0.873, 6.617, 2.482]]}}, "run_times": ["melt and quench on a learned NEP in LAMMPS, and an anneal on PET-MAD-S 1.6, 6 runs (100 atoms): 929 to 1,075 s each on 4 vCPUs (AMD EPYC).", "r²SCAN+rVV10 relaxation in VASP, 6 runs (100 atoms): 304 to 2,311 s each on 16 vCPUs (AMD EPYC, Intel Xeon).", "r²SCAN response to a field in VASP, 3 runs (100 atoms): 1,831 to 3,704 s each on 16 vCPUs (AMD EPYC).", "r²SCAN+rVV10 force constants in VASP, 3 runs (100 atoms): 512 to 805 s each on 16 vCPUs (AMD EPYC, Intel Xeon).", "r²SCAN+rVV10 elastic constants in VASP, 6 runs (100 atoms): 761 to 1,381 s each on 16 vCPUs (AMD EPYC).", "HSE06 levels in VASP, 4 runs (100 atoms): 181 to 335 s each on 16 vCPUs (AMD EPYC, Intel Xeon).", "r²SCAN optical spectrum in VASP, 4 runs (100 atoms): 472 to 809 s each on 16 vCPUs (AMD EPYC, Intel Xeon).", "r²SCAN response to a field in VASP, with no result: 129 s on 16 vCPUs (Intel Xeon)."]}